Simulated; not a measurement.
{"formula": "LaAsO3", "space_group": "R3m", "property": "effective masses", "method": {"name": "r²SCAN without spin–orbit coupling or phonons, as the bare bands' conductivity masses, averaged over each edge's carriers at 300 K", "program": "The DFT code and BoltzTraP2 26.3.1", "known_error": "We have no test on bands as narrow as its holes', whose masses depend strongly on the functional, and whose real carriers often hop as small polarons, while in our tests the electrons' masses of 12 semiconductors were 8% off HSE06's."}, "notes": ["A carrier's mass is the harmonic mean over directions.", "The distance to the next band is the least at one k-point, among the states within 0.1 eV of the edge.", "Coordinates of k are in the reciprocal axes of the conventional cell.", "The remaining notes are on the crystal's structure and ground state.", "The gap in r²SCAN is typically 20 to 30% too narrow, by our tests."], "caution": "The crystal's structure or ground state is in some doubt; see the notes after the results.", "values": {"electron_mass_mₑ": 1.1, "electron_masses_by_direction_mₑ": {"in the ab plane": 1.2, "along c": 0.92}, "electron_density_of_states_mass_mₑ": 2.4, "effective_density_of_conduction_states_at_300_K_per_cm3": 9.2e+19, "conduction_bottom_at": "zone-boundary point k = (0.5, 0, 0.5)", "distance_to_the_next_conduction_band_eV": 0.73, "hole_mass_mₑ": 9.3, "hole_masses_by_direction_mₑ": {"in the ab plane": 9.4, "along c": 9.1}, "hole_density_of_states_mass_mₑ": 30, "effective_density_of_valence_states_at_300_K_per_cm3": 4.2e+21, "valence_top_at": "near k = (0, 0.33, 1.11)", "distance_to_the_next_valence_band_eV": 0.19}, "structure": {"cell": {"a": 6.46, "c": 8.37}, "sites": [["La", "3a", 0, 0, 0], ["As", "3a", 0, 0, 0.3627], ["O", "9b", 0.1987, 0.8013, 0.9142]], "relaxed_in": "r²SCAN", "starting_structure": "a calculated one from the Alexandria database"}, "ground_state": {"method": "r²SCAN", "program": "dft", "energy_above_hull_meV_per_atom": 136, "magnetic_order": "none"}, "notes_on_the_results": {"notes": ["The remaining notes are on the crystal's structure and ground state.", "The crystal lies 136 meV per atom above another structure of this formula, one from Alexandria in space group P2_1/c.", "Another structure of this formula, one from the Materials Project in space group P2_1/m, lies 132 meV per atom below the crystal."]}, "run_times": {"this_property": ["r²SCAN single point with band energies, 6 runs (5 atoms, 108 k-points): from 3 s (bands at 1 k-point) to 10 s (bands at 320 k-points) on 4 vCPUs (AMD EPYC), summing to 39 s.", "BoltzTraP2, band interpolation and Boltzmann transport (5 atoms, 4 bands, 450 irreducible k-points): 12 s on 4 vCPUs (AMD EPYC).", "Together these used 3.4 vCPU-minutes."]}}